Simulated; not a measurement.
{"formula": "CsTbCdSe3", "space_group": "Cmcm", "property": "large polarons", "method": {"name": "r²SCAN+rVV10, by Fröhlich's model and Feynman's solution of it, from the band masses, the Born charges and the vibrations at Γ, with the response to a field in r²SCAN", "program": "our DFT code", "known_error": "In our tests on six simple semiconductors and halides, the electrons' coupling lay within 20% of the value that follows from measurements in five (listed by Devreese, arXiv:cond-mat/0004497) and was half of it in CuCl (whose measured phonon we took from memory), and holes, edges of d or f bands and compounds of Pb, Bi or Po weren't tested; none of those tests used our PAW files with 4f in the core."}, "notes": ["Spin–orbit coupling is left out. Where an edge is made of the levels of Se, other than s levels, it can change that carrier's mass severalfold, and the other values change with the mass.", "With 4f held in the core, the band edges are those of the other electrons, and the real crystal may have a 4f level between them.", "Masses are in electron masses, at the polar phonons' energy from each band edge, and α is the Fröhlich coupling. The model leaves out short-range forces, which can trap a carrier whatever its α.", "Here k is in the reciprocal vectors of the cell that is given.", "The remaining notes are on the crystal's structure and ground state.", "Tb is calculated as trivalent, with its 4f electrons held in the core, so their moment and levels are left out. Its PAW file is pslibrary's, regenerated with an added f projector that was set by agreement with VASP.", "The gap in r²SCAN+rVV10 is usually too narrow, but the 4f levels that are left out, above all Pr's and Tb's, can really lie inside a wide gap, and make the real one narrower still."], "caution": "Some of these results are doubtful; see the notes after them.", "values": {"electron_frohlich_coupling": null, "electron_polaron_binding_meV": null, "electron_polaron_mass_m_e": null, "hole_frohlich_coupling": 2.45, "hole_polaron_binding_meV": 50, "hole_polaron_mass_m_e": 1.2, "mean_longitudinal_polar_phonon_meV": 20}, "structure": {"cell": {"a": 4.254, "b": 15.818, "c": 11.094}, "sites": [["Cs", "4c", 0, 0.257, 0.25], ["Tb", "4a", 0, 0, 0], ["Cd", "4c", 0, 0.5427, 0.25], ["Se", "4c", 0, 0.9405, 0.25], ["Se", "8f", 0, 0.3787, 0.5449]], "relaxed_in": "r²SCAN+rVV10", "starting_structure": "a measured one from the Crystallography Open Database"}, "ground_state": {"method": "r²SCAN+rVV10", "program": "our DFT code", "energy_above_hull_meV_per_atom": 0, "magnetic_order_without_4f_moments": "none"}, "notes_on_the_results": {"notes": ["ε∞ is 5.14 and ε₀ is 11.4, and 1/ε∞ − 1/ε₀, as a mean over directions, is 0.105. The longitudinal polar modes that screen most lie between 12 and 27 meV.", "Electrons, at the zone-boundary point k = (0, 1, 0): the conductivity mass is 0.57, and α uses ⟨√m⟩² = 0.69. Summed over the polar modes, α is 2.31, and with a mean phonon of 20 meV the length √(ħ/2mω) is 16.6 Å. The polaron is bound by 47.4 meV, and its mass is 1.0. With the band's anisotropy, the coupling is taken to add to the polaron's mass as α = 2.83 would in a round band. By direction and band, the masses run from about 0.27 to 1.3 or more, so one mass stands for them only roughly. None of these numbers for the electrons counts as a value, since in r²SCAN+rVV10 another valley at Γ, or a flat stretch of the band, lies within 0.05 eV of their edge, and the model leaves that out.", "Holes, at Γ: the conductivity mass is 0.55, and α uses ⟨√m⟩² = 0.77. Summed over the polar modes, α is 2.45, and with a mean phonon of 20 meV the length √(ħ/2mω) is 15.8 Å. The polaron is bound by 50.0 meV, and its mass is 1.2. With the band's anisotropy, the coupling is taken to add to the polaron's mass as α = 3.62 would in a round band. By direction and band, the masses run from about 0.21 to 2.3 or more, so one mass stands for them only roughly."]}, "run_times": {"this_property": ["Our DFT code, r²SCAN+rVV10 finite-difference Γ-point phonons with their ground state (12 atoms, 40 k-points): 3.6 min on 16 vCPUs (AMD EPYC).", "Our DFT code, r²SCAN DFPT permittivity and Born charges with their ground state (12 atoms, 40 k-points, 80-point k-mesh for the field's response in a reduced basis): 1.9 min on 16 vCPUs (AMD EPYC).", "Our DFT code, r²SCAN+rVV10 single point with band energies, 2 runs (12 atoms, 24 k-points, bands at 56 k-points): 7 to 12 s each on 16 vCPUs.", "Our DFT code, r²SCAN+rVV10 single point with band energies, 2 runs (12 atoms, 24 k-points, bands at 4 k-points): 16 to 19 s each on 4 vCPUs (Intel Xeon).", "Together these used 96 vCPU-minutes."]}}